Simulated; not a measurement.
{"formula": "TiCoAl", "space_group": "P6_3/mmc", "property": "relaxed structure and formation energy", "method": {"name": "r²SCAN", "program": "dft", "known_error": "On magnetic metals in our tests, it missed measured formation enthalpies by 0.08 eV per atom and volumes by 2% on average. Its competing phases and elements may have used any of our builds. Put on one zero, their energies agreed within 0.13 meV per atom in nine of ten, but about one magnetic run in fifty ended in another state."}, "notes": ["A learned potential took the relaxation's first steps, and DFT finished it. No distortion of lower symmetry was looked for, except any that an order of spins or orbitals brings, so the crystal may be unstable against one.", "The hull is built from a list of measured and predicted phases of these elements, in the same method. Most of those were relaxed by a learned potential and then loosely by DFT, which in a few left the potential's cell as it was.", "In our tests the cohesive energies of 22 transition metals missed by 0.4 eV per atom on average, and a compound carries its elements' errors in proportion.", "The states at the Fermi level are averaged over about 0.1 eV.", "A label such as Al1 counts that element's sites, in the structure's order.", "The formation energy is relative to ω-Ti (lower in r²SCAN than its usual form), ferromagnetic fcc Co (lower in r²SCAN than its usual form) and fcc Al.", "r²SCAN puts the magnetic metals Cr, Fe and Co too low in energy beside many of their compounds, so one that has been made can seem unstable, most of all where that element is among its competing phases. In our tests, the formation energies of CoSb, Co₂P, Zr₂Co, HfCo₂, FeGe, FeSi and Cr₃Si lay about 0.1 to 0.2 eV per atom above measured ones, but those of Pt's alloys with Cr or Fe (CrPt₃, FePt, FePt₃ and Fe₃Pt) lay about as far below.", "r²SCAN can give a metal moments that are too large, or that the real one lacks, and can choose the wrong order."], "structure": {"cell": {"a": 4.206, "c": 10.762}, "sites": [["Ti", "4f", "1/3", "2/3", 0.103], ["Co", "4f", "1/3", "2/3", 0.6385], ["Al", "2a", 0, 0, 0], ["Al", "2b", 0, 0, 0.25]], "relaxed_in": "r²SCAN", "before_relaxation": {"source": "a calculated one from the Alexandria database", "space_group": "P6_3/mmc", "cell": {"a": 4.198, "c": 10.791}, "sites": [["Ti", "4f", "1/3", "2/3", 0.1009], ["Co", "4f", "1/3", "2/3", 0.6354], ["Al", "2a", 0, 0, 0], ["Al", "2b", 0, 0, 0.25]]}}, "values": {"formation_energy_eV_per_atom": -0.474, "energy_above_hull_meV_per_atom": 77, "cohesive_energy_eV_per_atom": 4.81, "band_gap_eV": 0.0, "states_at_fermi_level_per_eV_per_atom": 0.12, "unenhanced_sommerfeld_coefficient_mJ_per_K2_per_mol_of_atoms": 0.28, "density_g_per_cm3": 5.39, "volume_Å3_per_atom": 13.74, "magnetic_order": "antiferromagnetic", "kind_of_order_is_decided_in_this_method": true, "net_moment_μB_per_formula_unit": 0.0, "dimensions_of_bonding": 3, "is_polar": false, "nearest_neighbours_Å": {"Co–Co": 2.4, "Ti–Co": 2.46, "Ti–Al": 2.67, "Al–Al": 2.69}, "neighbours": {"Ti": "4 Co (3 at 2.46 and 1 at 2.60 Å), 6 Al (3 at 2.67 and 3 at 2.90 Å) and 1 Ti at 3.16 Å", "Co": "1 Co at 2.40 Å, 4 Ti (3 at 2.46 and 1 at 2.60 Å) and 6 Al (3 at 2.71 and 3 at 2.85 Å)", "Al1": "6 Ti at 2.67 Å, 2 Al at 2.69 Å and 6 Co at 2.85 Å", "Al2": "2 Al at 2.69 Å, 6 Co at 2.71 Å and 6 Ti at 2.90 Å"}, "lowest_mixture_of_other_formulas": [{"formula": "Co2TiAl", "space_group": "Fm-3m", "share_of_atoms": 0.667, "formation_energy_eV_per_atom": -0.604, "structure_is_from": "the Materials Project"}, {"formula": "TiAl", "space_group": "P4/mmm", "share_of_atoms": 0.333, "formation_energy_eV_per_atom": -0.444, "structure_is_from": "the Materials Project"}], "energy_above_that_mixture_meV_per_atom": 77}, "notes_on_the_results": {"notes": ["Another structure of this formula, one from OQMD in space group P-62m, lies 11 meV per atom above the crystal.", "It has no gap, as the valence and conduction bands overlap, by at least 0.30 eV."]}, "run_times": {"relaxation_and_ground_state": ["The learned potential PET-OMat, first guess at the structure, which DFT may not use (12 atoms): 11 s on 4 vCPUs (AMD EPYC).", "r²SCAN single point, 10 runs (12 atoms): from 7 s (324 k-points, light settings) to 25 s (324 k-points, spin-polarised, light settings) on 4 vCPUs (AMD EPYC), summing to 2.4 min.", "r²SCAN single point, 5 runs (spin-polarised): from 17 s (12 atoms, 720 k-points) to 47 s (24 atoms, 200 k-points, light settings) on 16 vCPUs (AMD EPYC), summing to 2.3 min.", "r²SCAN relaxation, 4 runs: from 7 s (12 atoms, 324 k-points, 5 steps) to 29 s (24 atoms, 126 k-points, spin-polarised, 7 steps) on 16 vCPUs, summing to 64 s.", "r²SCAN single point with band energies, 4 runs (12 atoms, 720 k-points, spin-polarised): from 11 s (bands at 10 k-points) to 33 s (bands at 366 k-points) on 16 vCPUs (AMD EPYC), summing to 77 s.", "Together these used 84 vCPU-minutes."]}}